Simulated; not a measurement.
{"formula": "C4H20B6N2O14", "space_group": "P-1", "property": "band gap", "method": {"name": "HSE06, without phonons or spin–orbit coupling, but for the values that name the coupling", "program": "dft", "known_error": "In our tests on crystals of molecules or rare-gas atoms, HSE06's gap was 2 to 4.6 eV narrower than our G₀W₀'s and 3.8 narrower than one measured band gap, though 0.3 above one edge of absorption."}, "notes": ["Coordinates of k are in the reciprocal axes of the conventional cell."], "structure": {"cell": {"a": 5.677, "b": 6.302, "c": 11.583, "alpha": 92.17, "beta": 97.89, "gamma": 116.06}, "sites": [["C", "2i", 0.1008, 0.2515, 0.4951], ["C", "2i", 0.2569, 0.151, 0.5713], ["H", "2i", -0.0118, 0.6093, 0.0844], ["H", "2i", 0.0267, 0.7059, 0.456], ["H", "2i", 0.0542, 0.0479, 0.3416], ["H", "2i", 0.1741, 0.8406, 0.6561], ["H", "2i", 0.167, 0.5496, 0.7504], ["H", "2i", 0.2346, 0.4122, 0.4616], ["H", "2i", 0.2325, 0.8665, 0.2443], ["H", "2i", 0.3711, 0.2743, 0.6495], ["H", "2i", 0.3918, 0.1172, 0.5234], ["H", "2i", 0.3992, 0.0256, 0.8984], ["B", "2i", 0.2012, 0.4382, 0.1439], ["B", "2i", 0.3188, 0.204, 0.0156], ["B", "2i", 0.4412, 0.2213, 0.2353], ["O", "2i", 0.0823, 0.5846, 0.1567], ["O", "2i", 0.1973, 0.3518, 0.0306], ["O", "2i", 0.2862, 0.656, 0.7027], ["O", "2i", 0.308, 0.1268, 0.903], ["O", "2i", 0.3017, 0.0147, 0.2951], ["O", "2i", 0.311, 0.3797, 0.2391], ["O", "2i", 0.4374, 0.146, 0.1104], ["N", "2i", 0.071, 0.9223, 0.6075]], "relaxed_in": "r²SCAN+rVV10", "starting_structure": "a measured one from the Crystallography Open Database"}, "values": {"band_gap_eV": 7.39, "gap_type": "indirect", "valence_top_at": "zone-boundary point k = (−0.5, 0.5, 0.5)", "conduction_bottom_at": "Γ", "least_direct_gap_eV": 7.51, "least_direct_gap_at": "Γ", "band_gap_with_spin_orbit_eV": 7.39}, "ground_state": {"method": "r²SCAN+rVV10", "program": "dft", "energy_above_hull_meV_per_atom": 44, "band_gap_eV": 6.04, "magnetic_order": "none"}, "notes_on_the_results": {"notes": ["Spin–orbit coupling doesn't change the gap in r²SCAN on this structure, and so is taken not to change HSE06's."]}, "run_times": {"this_property": ["HSE06 single point with band energies (46 atoms, 18 k-points, bands at 6 k-points): 19 s on 16 vCPUs (AMD EPYC).", "r²SCAN single point, 2 runs (46 atoms): 6 s (30 k-points) and 13 s (120 k-points) on 16 vCPUs (AMD EPYC).", "r²SCAN single point with band energies, 2 runs (46 atoms, 30 k-points): 6 s (bands at 30 k-points) and 13 s (bands at 110 k-points) on 16 vCPUs (AMD EPYC).", "r²SCAN+SOC single point with band energies (46 atoms, 30 k-points, with a search for the band edges over many further k-points): 23 s on 16 vCPUs (AMD EPYC).", "Together these used 21 vCPU-minutes.", "Of these, the runs added for a study of the band edges with spin–orbit coupling (methods run: r²SCAN, r²SCAN+SOC) used 16 vCPU-minutes.", "A calculation may also rest on runs that weren't added for it."]}}